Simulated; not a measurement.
{"formula": "SrIrTeO6", "space_group": "P-31c", "property": "magnetic ground state among collinear orders", "method": {"name": "r²SCAN", "program": "The DFT code, and the DFT code for spin–orbit coupling, in r²SCAN's locally collinear form", "known_error": "On insulators without a U in our tests, it told rightly whether a magnet has a net moment or is an antiferromagnet in 124 of 135, missed measured ordered moments by 0.4 μB on average, and gave an order to 9 of 22 that really have none. Its competing phases and elements may have used any of our builds. Put on one zero, their energies agreed within 0.13 meV per atom in nine of ten, but about one magnetic run in fifty ended in another state."}, "notes": ["The moments are spins alone, and a site's is that within a sphere whose radius is about 0.4 of its atom's shortest bond. That holds only a third to three quarters of a 4d or 5d ion's spin.", "The values with spin–orbit coupling rest on a further run, with no atom moved and the spins started along c. All the others leave it out.", "The magnetic orders were compared without spin–orbit coupling, which is strong on Ir, and can change which is lowest."], "caution": "Some of these results are doubtful; see the notes after them.", "structure": {"cell": {"a": 5.256, "c": 10.735}, "sites": [["Sr", "2b", 0, 0, 0], ["Ir", "2c", "1/3", "2/3", 0.25], ["Te", "2d", "2/3", "1/3", 0.25], ["O", "12i", 0.007, 0.3754, 0.6496]], "relaxed_in": "r²SCAN", "starting_structure": "a calculated one from the Alexandria database"}, "values": {"magnetic_order": "antiferromagnetic", "kind_of_order_is_decided_in_this_method": false, "net_moment_μB_per_formula_unit": 0.0, "site_moments_μB": {"Ir": [0.46, -0.46], "O": [0.12, -0.12, 0.0]}, "with_spin_orbit": {"sizes_of_spin_moments_μB": {"Ir": 0.36}}, "without_it_on_the_same_k_points": {"sizes_of_spin_moments_μB": {"Ir": 0.47}}, "list_of_orders": [{"order": "the ground state's order (spins opposed in none of the Ir–Ir pairs at 5.22 Å and all at 6.12 Å)", "energy_meV_per_magnetic_atom": -0.2}, {"order": "parallel spins", "energy_meV_per_magnetic_atom": 0}, {"order": "spins opposed in half of the Ir–Ir pairs at 5.22 Å and none at 6.12 Å", "energy_meV_per_magnetic_atom": 4.1}, {"order": "spins opposed in half of the Ir–Ir pairs at 5.22 Å and all at 6.12 Å", "energy_meV_per_magnetic_atom": 4.2}, {"order": "spins opposed in all of the Ir–Ir pairs at 5.22 Å and none at 6.12 Å", "energy_meV_per_magnetic_atom": 8.0}]}, "ground_state": {"method": "r²SCAN", "program": "The DFT code, and the DFT code for spin–orbit coupling, in r²SCAN's locally collinear form", "energy_above_hull_meV_per_atom": 28}, "notes_on_the_results": {"notes": ["By their coarse meshes of k-points, the list's energies can be several meV off.", "The runs in the list of orders may have filled the orbitals otherwise than the ground state, in which case their energies don't measure only the coupling of its spins.", "The magnetic order is undecided, since the lowest states are too close to rank with confidence. One of them has a net moment of 1.0 μB per formula unit, and the values are for another. Spins are parallel out to 5.26 Å, and opposed in all of the Ir–Ir pairs at 6.17 Å and in all at 8.10 Å. The spins form alternating (001) layers, 5.4 Å apart.", "This is the lowest state found from 15 collinear starts. The list's distances and energies, per Ir, are from rougher runs with fewer k-points, on one structure close to the final one. With the two compared states relaxed and with the full k-points, this state lies 0.2 meV per Ir below parallel spins. The gap depends on the order: in r²SCAN and on the same k-points, another state, with a net moment of 1.0 μB per formula unit, has a gap that is 0.10 eV narrower. The list leaves out further states, from +8.6 up.", "Parallel spins gain 82 meV per Ir on leaving the crystal's symmetry, under which the electrons share a degenerate level's orbitals equally. That comes from filling some of those orbitals rather than others, together with the distortion, and mostly from the filling if the atoms hardly move. The comparison of the orders allows for it.", "A distortion to a lower symmetry strains the crystal by up to 1.5% and shifts atoms by up to 0.05 Å, which is averaged out in the structure that is given. Before that averaging, Ir has 6 O (2 at 1.96 and 4 at 2.03 Å).", "Without a U, the gap in r²SCAN of a compound with moments on an open d shell can be several times too narrow.", "The two runs' gaps are 0.44 eV with the coupling and 0.47 eV without it. The gap with the coupling is given as it stands, so its difference from the ground state's own gap includes the change of PAW data. The spins' common axis was held where it started, and another may be lower in energy.", "With spin–orbit coupling, Ir's spin density can point many ways within each atom, and r²SCAN has no unique form for that. The run with it takes the locally collinear form, which follows the spin's direction at each point. The gap and Ir's spin can depend strongly on that choice, and on the code. The projected form, which is the DFT code's default and takes only the spin along one axis, tends to give narrower gaps, and the multicollinear form wider ones. None is known to be the most accurate.", "The integral of the spin density's size, whatever its direction, is 1.06 μB per formula unit with the coupling and 1.07 without it."]}}